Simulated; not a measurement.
{"formula": "C20H16N2O8", "space_group": "P-1", "property": "orbital make-up of the electronic states", "method": {"name": "r²SCAN+rVV10, with Löwdin's projections of the states", "program": "our DFT code", "known_error": "In our tests on 61 crystals, our DFT code and VASP agreed within 0.05 eV on a centre and 1 point on a share nine times in ten, but another choice of orbitals often changes a share by 10 to 60% of itself, and typically moves a centre by 0.1 eV, or by 0.3 for an early metal's d and 0.7 for a metal's p."}, "notes": ["Our DFT code projects the states on free atoms' orbitals, made orthogonal by Löwdin's method, and our own script averages over energy, so counts and shares are approximate.", "A shell's centre is the mean energy of the middle 80% of its filled states, over all its element's atoms, and its marks are the means around their 10% and 90% points. Its count includes its share of the bonds, so a formally empty shell has one too.", "What a shell has below the lowest energy that is counted, as in the 2s bands of N, O and F, is left out, so its count can be short.", "Energies are from the valence-band top, and states are counted down to −12 eV. A shell may have gaps between its marks, so its centre is a mean and needn't be a level. Weight in a distant band can pull a mark far out, and the centre too.", "The shares of the highest filled and the lowest empty state are means over any states that are degenerate with them. Those within 0.3 eV can differ, since a flatter band nearby can outweigh that state.", "The rest of the states lies in shells that aren't named, such as most elements' outer s, or in no orbital, as between the atoms.", "The remaining notes are on the crystal's structure and ground state.", "In a crystal of molecules, the gap in r²SCAN+rVV10 was typically 35 to 45% narrower than by G₀W₀ in our tests."], "structure": {"cell": {"a": 5.381, "b": 6.59, "c": 12.665, "alpha": 95.35, "beta": 98.98, "gamma": 101.59}, "sites": [["C", "2i", 0.012, 0.1942, 0.0852], ["C", "2i", 0.0459, 0.0696, 0.1608], ["C", "2i", 0.0924, 0.4657, 0.6914], ["C", "2i", 0.1102, 0.1478, 0.5857], ["C", "2i", 0.1241, 0.8425, 0.4844], ["C", "2i", 0.1432, 0.5283, 0.3753], ["C", "2i", 0.2165, 0.3076, 0.6733], ["C", "2i", 0.2287, 0.3258, 0.0488], ["C", "2i", 0.2484, 0.6772, 0.4617], ["C", "2i", 0.2975, 0.0275, 0.2102], ["H", "2i", 0.1229, 1.0192, 0.8141], ["H", "2i", 0.1808, 0.8022, 0.9542], ["H", "2i", 0.1747, 0.5886, 0.7578], ["H", "2i", 0.2378, 0.4022, 0.3568], ["H", "2i", 0.3282, 0.4662, 0.9314], ["H", "2i", 0.3935, 0.2997, 0.7254], ["H", "2i", 0.4266, 0.6736, 0.5141], ["H", "2i", 0.5146, 0.0429, 0.3513], ["O", "2i", 0.1712, 0.375, 0.9514], ["O", "2i", 0.3492, 0.0825, 0.316], ["O", "2i", 0.4441, 0.3851, 0.1061], ["O", "2i", 0.4295, 0.9408, 0.1597], ["N", "2i", 0.2273, 0.9897, 0.5685]], "relaxed_in": "r²SCAN+rVV10", "starting_structure": "a measured one from the Crystallography Open Database"}, "values": {"filled_shells": {"C 2p": {"electrons_per_atom": 2.6, "centre_eV": -4.82, "lower_mark_eV": -9.2, "upper_mark_eV": -0.9}, "H 1s": {"electrons_per_atom": 0.6, "centre_eV": -5.85, "lower_mark_eV": -9.8, "upper_mark_eV": -3.0}, "O 2p": {"electrons_per_atom": 4.6, "centre_eV": -3.82, "lower_mark_eV": -8.1, "upper_mark_eV": -0.9}, "N 2p": {"electrons_per_atom": 3.5, "centre_eV": -4.27, "lower_mark_eV": -9.6, "upper_mark_eV": -0.7}}, "shares_within_0.3_eV_of_the_valence_band_top_percent": {"C 2p": 76, "N 2p": 16, "O 2p": 7, "the rest": 1}, "shares_within_0.3_eV_of_the_conduction_band_bottom_percent": {"C 2p": 60, "N 2p": 38, "the rest": 2}, "shares_of_the_highest_filled_state_percent": {"C 2p": 85, "N 2p": 14, "O 2p": 1, "the rest": 1}, "shares_of_the_lowest_empty_state_percent": {"C 2p": 60, "N 2p": 38, "O 2p": 1, "the rest": 2}}, "ground_state": {"method": "r²SCAN+rVV10", "program": "our DFT code", "energy_above_hull_meV_per_atom": 232, "magnetic_order": "none"}, "notes_on_the_results": {"notes": ["The remaining notes are on the crystal's structure and ground state.", "Its volume ends 7% smaller than in the measured structure from which it began. The calculation leaves out thermal and zero-point expansion."]}, "run_times": {"this_property": ["Our DFT code, r²SCAN+rVV10 single point with density of states (46 atoms, 60 k-points, 495-point k-mesh for the density of states): 86 s on 16 vCPUs (AMD EPYC)."]}}